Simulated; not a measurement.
{"series": "CH2CHCH(CH2)O* → CH2CHCHCH2* + O*, on the clean faces of conductors", "what_changes": "the face", "about": "These values are gathered from the members' own records, and the series may have further members that aren't given here. A pair of members is compared in the methods that have both. The methods disagree on it if two put it in opposite orders, each by more than any stated margin, and it's otherwise too close to tell if one is within that margin. Signs are counted likewise. A percentage is null where the mean size is within the margin. Agreement between methods doesn't show that they're right.", "quantities": [{"quantity": "the reaction's energy, in eV", "methods_and_checks": ["Plane-wave PAW DFT. rev-vdW-DF2 made the structures and vibrations, from starts that learned potentials proposed, and r²SCAN+rVV10, optB88-vdW and RPBE are single points on those structures. optB88-vdW is close kin to rev-vdW-DF2, so their agreement shows little, and RPBE has no dispersion, so it binds large fragments too weakly. A star marks what is adsorbed. Each fragment is alone in its cell on a clean face, where a film that grows is crowded and rough. Energies are electronic, with no zero-point energy unless they say so. Against 9 binding energies of H, O and small molecules on Ru, Rh and Ir, derived from measurements, the mean absolute error was 0.33 eV (29% of the mean size) in rev-vdW-DF2, 0.49 (43%) in r²SCAN+rVV10, 0.33 (29%) in optB88-vdW and 0.29 (25%) in RPBE. In rev-vdW-DF2, all of them were too strong. RPBE's error is mostly that of NH₃ and two alkanes, which it binds too weakly or not at all. In rev-vdW-DF2, 7 differences between them of over 0.2 eV (0.61 on average) were 25% off, and 100% had the right sign. So rev-vdW-DF2 missed our pass mark (0.2 eV and 25%, with differences under 50% off and 85% right in sign). Trends between faces are barely tested. No measured case had a halogen, a precursor or a large ligand, or was on Mo or a compound."], "members": [{"member": "Ir(100)", "rev-vdW-DF2": -0.58, "r²SCAN+rVV10": -0.58, "optB88-vdW": -0.6, "RPBE": -0.67}, {"member": "Ir(111)", "rev-vdW-DF2": -0.4, "r²SCAN+rVV10": -0.48, "optB88-vdW": -0.39, "RPBE": -0.38}, {"member": "Mo(110)", "rev-vdW-DF2": -1.9, "r²SCAN+rVV10": -1.98, "optB88-vdW": -1.87, "RPBE": -1.93}, {"member": "Rh(100)", "rev-vdW-DF2": -0.77, "r²SCAN+rVV10": -0.84, "optB88-vdW": -0.76, "RPBE": -0.77}], "agreement": {"margin": 0.05, "all methods but RPBE": {"on_each_member's_sign": {"agree": 4, "disagree": 0}, "on_each_pair's_order": {"agree": 6, "disagree": 0}}, "all methods": {"on_each_member's_sign": {"agree": 4, "disagree": 0}, "on_each_pair's_order": {"agree": 6, "disagree": 0}}, "r²SCAN+rVV10 against rev-vdW-DF2": {"on_each_member's_sign": {"agree": 4, "disagree": 0}, "on_each_pair's_order": {"agree": 6, "disagree": 0}, "mean_difference": -0.0575, "mean_absolute_difference_as_percent_of_the_mean_size": 6.3, "mean_absolute_difference_in_changes_between_members_as_percent_of_their_mean_size": 5.3}, "optB88-vdW against rev-vdW-DF2": {"on_each_member's_sign": {"agree": 4, "disagree": 0}, "on_each_pair's_order": {"agree": 6, "disagree": 0}, "mean_difference": 0.0075, "mean_absolute_difference_as_percent_of_the_mean_size": 1.9, "mean_absolute_difference_in_changes_between_members_as_percent_of_their_mean_size": 3.2}, "RPBE against rev-vdW-DF2": {"on_each_member's_sign": {"agree": 4, "disagree": 0}, "on_each_pair's_order": {"agree": 6, "disagree": 0}, "mean_difference": -0.025, "mean_absolute_difference_as_percent_of_the_mean_size": 3.8, "mean_absolute_difference_in_changes_between_members_as_percent_of_their_mean_size": 7.7}}}, {"quantity": "the barrier, as the rise from the reactants to the highest of them, the top and the products, in eV", "methods_and_checks": ["Plane-wave PAW DFT. rev-vdW-DF2 made the structures and vibrations, from starts that learned potentials proposed, and r²SCAN+rVV10, optB88-vdW and RPBE are single points on those structures. optB88-vdW is close kin to rev-vdW-DF2, so their agreement shows little, and RPBE has no dispersion, so it binds large fragments too weakly. A star marks what is adsorbed. Each fragment is alone in its cell on a clean face, where a film that grows is crowded and rough. Energies are electronic, with no zero-point energy unless they say so. Against 15 barriers of small molecules on Ru, Rh, Ir and NiAl, derived from measurements (three are those of functionals that match molecular beams, one of them RPBE), the mean absolute error was 0.41 eV (46% of the mean size) in rev-vdW-DF2, 0.50 (55%) in r²SCAN+rVV10, 0.35 (39%) in optB88-vdW and 0.16 (18%) in RPBE. On average rev-vdW-DF2 put the 7 from the gas 0.56 eV (77%) too low, the 5 splittings on the surface 0.29 eV (31%) too low and the 3 recombinations 0.28 eV (22%) too high. In rev-vdW-DF2, 29 differences between them of over 0.2 eV (0.87 on average) were 58% off, and 86% had the right sign. So rev-vdW-DF2 missed our pass mark (0.2 eV and 25%, with differences under 50% off and 85% right in sign). RPBE met it. Trends between faces are barely tested. No measured case had a halogen, a precursor or a large ligand, or was on Mo or a silicide."], "members": [{"member": "Ir(100)", "rev-vdW-DF2": 0.66, "r²SCAN+rVV10": 0.73, "optB88-vdW": 0.64, "RPBE": 0.66}, {"member": "Ir(111)", "rev-vdW-DF2": 1.01, "r²SCAN+rVV10": 1.03, "optB88-vdW": 1.0, "RPBE": 1.11}, {"member": "Mo(110)", "rev-vdW-DF2": 0.08, "r²SCAN+rVV10": 0.11, "optB88-vdW": 0.06, "RPBE": 0.09}, {"member": "Rh(100)", "rev-vdW-DF2": 0.65, "r²SCAN+rVV10": 0.73, "optB88-vdW": 0.62, "RPBE": 0.65}], "agreement": {"margin": 0.05, "all methods but RPBE": {"on_each_member's_sign": {"agree": 4, "disagree": 0}, "on_each_pair's_order": {"agree": 5, "disagree": 0, "too_close_to_tell": 1}}, "all methods": {"on_each_member's_sign": {"agree": 4, "disagree": 0}, "on_each_pair's_order": {"agree": 5, "disagree": 0, "too_close_to_tell": 1}}, "r²SCAN+rVV10 against rev-vdW-DF2": {"on_each_member's_sign": {"agree": 4, "disagree": 0}, "on_each_pair's_order": {"agree": 5, "disagree": 0, "too_close_to_tell": 1}, "mean_difference": 0.05, "mean_absolute_difference_as_percent_of_the_mean_size": 8.3, "mean_absolute_difference_in_changes_between_members_as_percent_of_their_mean_size": 7.9}, "optB88-vdW against rev-vdW-DF2": {"on_each_member's_sign": {"agree": 4, "disagree": 0}, "on_each_pair's_order": {"agree": 5, "disagree": 0, "too_close_to_tell": 1}, "mean_difference": -0.02, "mean_absolute_difference_as_percent_of_the_mean_size": 3.3, "mean_absolute_difference_in_changes_between_members_as_percent_of_their_mean_size": 2.1}, "RPBE against rev-vdW-DF2": {"on_each_member's_sign": {"agree": 4, "disagree": 0}, "on_each_pair's_order": {"agree": 5, "disagree": 0, "too_close_to_tell": 1}, "mean_difference": 0.0275, "mean_absolute_difference_as_percent_of_the_mean_size": 4.6, "mean_absolute_difference_in_changes_between_members_as_percent_of_their_mean_size": 11.1}}}]}